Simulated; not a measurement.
{"formula": "V2OF5", "space_group": "P1", "property": "Bader charges", "method": {"name": "r²SCAN+U (U = 1 eV on V), with Bader's analysis of the density", "program": "our DFT code", "known_error": "In our tests on over 100 crystals, our DFT code's and VASP's mean charges of an element differed by 0.01 e in the median, and by about 0.3 e at most, in perchlorates, where our DFT code's match a calculation with all the electrons."}, "notes": ["Sites are numbered by element in the order of the structure's list, and are given only where an element's atoms differ by 0.05 e or more.", "A Bader charge is not an oxidation state: in a salt it's usually smaller, and in an alloy it also counts how the atoms share the space.", "Our own script averages the atoms' charges, and gives any maximum of the density on a bond between two like atoms of a non-metal or metalloid to those atoms.", "The remaining notes are on the crystal's structure and ground state.", "In our tests on five chlorides and bromides, the gap in r²SCAN with a U was up to 1.5 eV too narrow. We have tested no fluoride, whose gap may be several eV too narrow.", "r²SCAN+U can choose the wrong magnetic order, or give one to a crystal that really has none."], "caution": "The crystal's structure or ground state is in some doubt; see the notes after the results.", "values": {"mean_charges_e": {"V": 2.24, "O": -0.9, "F": -0.72}, "charges_of_unlike_sites_e": {"V1": 2.19, "V2": 2.29, "V3": 2.28, "V4": 2.19, "V5": 2.19, "V6": 2.29}, "mean_basin_volumes_Å3": {"V": 7.3, "O": 14.9, "F": 14.0}}, "structure": {"cell": {"a": 5.137, "b": 5.326, "c": 12.572, "alpha": 88.12, "beta": 89.51, "gamma": 61.28}, "sites": [["V", "1a", 0, 0, 0], ["V", "1a", 0.0073, 0.0062, 0.4883], ["V", "1a", 0.2976, 0.3724, 0.1596], ["V", "1a", 0.3248, 0.3466, 0.6648], ["V", "1a", 0.6417, 0.6897, 0.333], ["V", "1a", 0.6885, 0.6628, 0.821], ["O", "1a", 0.0941, 0.656, 0.0844], ["O", "1a", 0.2467, 0.8818, 0.3903], ["O", "1a", 0.9312, 0.5388, 0.7254], ["F", "1a", 0.064, 0.4758, 0.2861], ["F", "1a", 0.1288, 0.1323, 0.1195], ["F", "1a", 0.1874, 0.2234, 0.5468], ["F", "1a", 0.2582, 0.685, 0.5854], ["F", "1a", 0.387, 0.8237, 0.9413], ["F", "1a", 0.3938, 0.0069, 0.7453], ["F", "1a", 0.4619, 0.4734, 0.7838], ["F", "1a", 0.542, 0.5281, 0.2167], ["F", "1a", 0.5826, 0.0137, 0.2486], ["F", "1a", 0.6034, 0.1868, 0.0534], ["F", "1a", 0.7106, 0.3528, 0.4174], ["F", "1a", 0.7364, 0.1431, 0.6116], ["F", "1a", 0.7777, 0.8183, 0.4513], ["F", "1a", 0.8486, 0.8959, 0.8807], ["F", "1a", 0.9141, 0.3657, 0.9243]], "relaxed_in": "r²SCAN+U (U = 1 eV on V)", "starting_structure": "a calculated one from the Materials Project"}, "ground_state": {"method": "r²SCAN+U", "program": "our DFT code", "energy_above_hull_meV_per_atom": 0, "magnetic_order": "ferromagnetic", "kind_of_order_is_decided_in_this_method": false}, "notes_on_the_results": {"notes": ["The remaining notes are on the crystal's structure and ground state.", "The magnetic order is undecided, since the lowest states are too close to rank with confidence.", "The gap depends on the order: in r²SCAN+U and on the same k-points, another state, with a net moment of 1.0 μB per formula unit, has a gap that is 0.12 eV wider."]}, "run_times": {"this_property": ["Our DFT code, r²SCAN+U single point with Bader charges (24 atoms, 140 k-points, spin-polarised): 2.2 min on 16 vCPUs (AMD EPYC)."]}}